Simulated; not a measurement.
{"formula": "MgRu2O6", "space_group": "P4_2/mnm", "property": "magnetic ground state among collinear orders", "method": {"name": "r²SCAN", "program": "dft", "known_error": "On insulators without a U in our tests, it told rightly whether a magnet has a net moment or is an antiferromagnet in 124 of 135, missed measured ordered moments by 0.4 μB on average, and gave an order to 9 of 22 that really have none."}, "notes": ["The moments are spins alone, and a site's is that within a sphere whose radius is about 0.4 of its atom's shortest bond. That holds only a third to three quarters of a 4d or 5d ion's spin.", "A label such as O2 counts that element's sites, in the structure's order."], "caution": "Some of these results are doubtful; see the notes after them.", "values": {"magnetic_order": "antiferromagnetic", "kind_of_order_is_decided_in_this_method": true, "net_moment_μB_per_formula_unit": 0.0, "site_moments_μB": {"Ru": [1.26, -1.26], "O2": [0.1, -0.1]}, "list_of_orders": [{"order": "the ground state's order (spins opposed in all of the Ru–Ru pairs at 3.08 Å and all at 3.54 Å)", "energy_meV_per_magnetic_atom": -188}, {"order": "spins opposed in all of the Ru–Ru pairs at 3.08 Å, half at 3.54 Å and all at 5.98 Å", "energy_meV_per_magnetic_atom": -108}, {"order": "spins opposed in none of the Ru–Ru pairs at 3.08 Å and all at 3.54 Å", "energy_meV_per_magnetic_atom": -96}, {"order": "spins opposed in all of the Ru–Ru pairs at 3.08 Å, half at 3.54 Å and none at 5.98 Å", "energy_meV_per_magnetic_atom": -93}, {"order": "no moments", "energy_meV_per_magnetic_atom": 0}]}, "structure": {"cell": {"a": 4.603, "c": 9.025}, "sites": [["Mg", "2a", 0, 0, 0], ["Ru", "4e", 0, 0, 0.3291], ["O", "4f", 0.3176, 0.3176, 0], ["O", "8j", 0.2986, 0.2986, 0.3253]], "relaxed_in": "r²SCAN", "starting_structure": "a calculated one from the Open Quantum Materials Database"}, "ground_state": {"method": "r²SCAN", "program": "dft", "energy_above_hull_meV_per_atom": 0}, "notes_on_the_results": {"notes": ["By their coarse meshes of k-points, the list's energies can be several meV off.", "Spins are opposed in all of the Ru–Ru pairs at 3.08 Å and in all at 3.55 Å. The spins form alternating (001) layers, 1.4 to 3.1 Å apart.", "This is the lowest state found from 14 collinear starts. The list's distances and energies, per Ru, are from rougher runs with fewer k-points, on the structure relaxed from parallel spins. With the two compared states relaxed and with the full k-points, this state lies 224 meV per Ru below the state without moments. The list leaves out further states, from −62 up.", "Without a U, the gap in r²SCAN of a compound with moments on an open d shell can be several times too narrow.", "The ground state leaves out spin–orbit coupling, which is strong on Ru, and can change or remove the moments, and with them the order and any gap."]}}